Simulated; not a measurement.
{"formula": "Rb2PaBr4Cl2", "space_group": "C2/m", "property": "relaxed structure and formation energy", "method": {"name": "r²SCAN+rVV10", "program": "dft", "known_error": "On compounds of Pa to Cm in our tests, with or without rVV10, it missed over 50 measured formation enthalpies by 0.07 to 0.08 eV per atom and 147 volumes by 2.2% on average. Its competing phases and elements may have used any of our builds. Put on one zero, their energies agreed within 0.13 meV per atom in nine of ten, but about one magnetic run in fifty ended in another state."}, "notes": ["The values with spin–orbit coupling rest on a further run, with no atom moved and the spins started along c. All the others leave it out. With Pa to Cm we haven't tested the coupling's effect on the formation energy against measurement, and it can differ much between functionals and between programs.", "The hull is built from a list of measured and predicted phases of these elements, in the same method. Most of those were relaxed by a learned potential and then loosely by DFT, which in a few left the potential's cell as it was.", "In our tests the cohesive energies of Th to Cm missed by up to 1 eV per atom.", "The formation energy is relative to bcc Rb, tetragonal Pa, solid Br₂ and Cl₂ molecules.", "Our list of phases has no other structure of this formula, so none was compared.", "Few compounds of Pa have been made, so a missing competing phase is likelier than usual.", "A partly filled 5f shell has several states in r²SCAN, and a calculation can end in one that is up to 0.1 eV per atom above the lowest, with another gap and another ranking of the magnetic orders.", "The moments on protactinium are the spins alone, without the orbital moment, which opposes the spin and is usually as large or larger. The real moments on protactinium, and their order, may be quite different, or they may vanish.", "Protactinium has no stable isotope, so this crystal is radioactive.", "With spin–orbit coupling a gap in r²SCAN+rVV10 is usually too narrow, so it needn't be nearer the real one than the gap without.", "r²SCAN+rVV10 can choose the wrong magnetic order, or give one to a crystal that really has none."], "caution": "Some of these results are doubtful; see the notes after them.", "values": {"formation_energy_eV_per_atom": -2.053, "energy_above_hull_meV_per_atom": 0, "cohesive_energy_eV_per_atom": 3.95, "band_gap_eV": 1.22, "gap_is_direct": true, "least_direct_gap_eV": 1.22, "density_g_per_cm3": 4.33, "volume_Å3_per_atom": 33.79, "magnetic_order": "ferromagnetic", "kind_of_order_is_decided_in_this_method": false, "net_moment_μB_per_formula_unit": 1.0, "formation_energy_with_spin_orbit_eV_per_atom": -2.05, "band_gap_with_spin_orbit_eV": 1.01, "dimensions_of_bonding": 3, "is_polar": false, "nearest_neighbours_Å": {"Pa–Cl": 2.61, "Pa–Br": 2.81, "Rb–Cl": 3.32}, "neighbours": {"Rb": "3 Cl (1 at 3.32 and 2 at 3.87 Å) and 8 Br at 3.61 to 3.78 Å [1 more Cl at 4.42 Å]", "Pa": "2 Cl at 2.61 Å and 4 Br at 2.81 Å [PaCl₂Br₄ octahedron]", "Br": "1 Pa at 2.81 Å and 4 Rb at 3.61 to 3.78 Å", "Cl": "1 Pa at 2.61 Å and 3 Rb (1 at 3.32 and 2 at 3.87 Å)"}, "lowest_mixture_of_other_formulas": [{"formula": "Rb2PaBr6", "space_group": "P2_1/c", "share_of_atoms": 0.667, "formation_energy_eV_per_atom": -1.897, "structure_is_from": "Alexandria"}, {"formula": "Rb2PaCl6", "space_group": "P6_3mc", "share_of_atoms": 0.333, "formation_energy_eV_per_atom": -2.368, "structure_is_by_analogy": true}], "energy_above_that_mixture_meV_per_atom": 0}, "structure": {"cell": {"a": 12.766, "b": 7.732, "c": 6.19, "beta": 95.55}, "sites": [["Rb", "4i", 0.3401, 0, 0.7221], ["Pa", "2a", 0, 0, 0], ["Br", "8j", 0.0999, 0.261, 0.7802], ["Cl", "4i", 0.1596, 0, 0.2971]], "relaxed_in": "r²SCAN+rVV10", "before_relaxation": {"source": "a calculated one from the Alexandria database", "space_group": "C2/m", "cell": {"a": 13.156, "b": 7.961, "c": 6.619, "beta": 98.95}, "sites": [["Rb", "4i", 0.3331, 0, 0.7348], ["Pa", "2a", 0, 0, 0], ["Br", "8j", 0.0956, 0.2546, 0.7994], ["Cl", "4i", 0.1586, 0, 0.2958]]}}, "notes_on_the_results": {"notes": ["DFT reaches this structure both by itself and after a learned potential has taken the relaxation's first steps. No distortion of lower symmetry was looked for, except any that an order of spins or orbitals brings, so the crystal may be unstable against one.", "Another state ties with parallel spins, which are shown by convention.", "The lowest orders that were compared lie within 1 meV per magnetic atom of each other, so in this method the crystal would order only below about 10 K, if at all, unless other pairs of spins couple more strongly.", "The magnetic order is undecided, since the lowest states are too close to rank with confidence.", "The gap depends on the order: in r²SCAN+rVV10 and on the same k-points, another state, with opposed spins and no net moment, has a gap that is 0.06 eV wider.", "The band gap is direct, at the zone-boundary point k = (0.5, 0.5, 0). Both edges of the gap belong to the majority spin. r²SCAN puts the filled 5f levels of protactinium too high and the empty ones too low, so the real gap may be much wider than r²SCAN's, as it was by 1.5 to 2 eV in our tests of three dioxides. Here k is in the reciprocal axes of the conventional cell."]}, "run_times": {"relaxation_and_ground_state": ["The learned potential PET-MAD, first guess at the structure, which DFT may not use (9 atoms): 14 s on 4 vCPUs (AMD EPYC).", "r²SCAN+rVV10 single point, 7 runs (9 atoms): from 15 s (30 k-points, light settings) to 26 s (30 k-points, spin-polarised) on 4 vCPUs (Intel Xeon), summing to 2.5 min.", "r²SCAN+rVV10 single point, 13 runs (spin-polarised): from 8 s (18 atoms, 15 k-points, light settings) to 27 s (18 atoms, 72 k-points) on 16 vCPUs (Intel Xeon), summing to 2.9 min.", "r²SCAN+rVV10 relaxation, 3 runs (9 atoms, spin-polarised): from 11 s (30 k-points, 6 steps) to 18 s (24 k-points, 5 steps) on 16 vCPUs (Intel Xeon), summing to 42 s.", "r²SCAN+rVV10 single point with band energies, 2 runs (9 atoms, 144 k-points, spin-polarised): 13 s (bands at 40 k-points) and 32 s (bands at 78 k-points) on 16 vCPUs (Intel Xeon).", "r²SCAN+rVV10 single point with band energies (9 atoms, 24 k-points, bands at 13 k-points, spin-polarised): 29 s on 4 vCPUs (Intel Xeon).", "r²SCAN+rVV10+SOC single point with band energies, 2 runs (9 atoms, 24 k-points): 8 s (bands at 13 k-points) and 19 s (with a search for the band edges over many further k-points) on 16 vCPUs.", "Together these used 90 vCPU-minutes."]}}